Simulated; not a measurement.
{"series": "H and F, at the vacancy that O208 leaves in a stack of SiO₂ on Si(001) (model 3), and in stacks of the same bonding, by the channel's share of Ge", "what_changes": "the channel's share of Ge", "about": "These values are gathered from the members' own records, and the series may have further members that aren't given here. A pair of members is compared in the methods that have both. The methods disagree on it if two put it in opposite orders, each by more than any stated margin, and it's otherwise too close to tell if one is within that margin. Signs are counted likewise. A percentage is null where the mean size is within the margin. Agreement between methods doesn't show that they're right.", "quantities": [{"quantity": "the binding energy against the free atoms or radicals, in eV, with the Fermi level at mid-gap in the material that each member names", "methods_and_checks": [{"for": ["25%: a vacancy of O, with Si₀.₇₅Ge₀.₂₅"], "about": "Plane-wave PAW DFT, with waves that fade out about a cutoff of 510 eV and end at 561, the one k-point (¼, ¼, ¼) and 0.01 eV of Gaussian smearing. The meta-GGA r²SCAN and the screened hybrid HSE06 each relaxed all the atoms, at a fixed lattice. The learned potential PET-MAD proposed the forms. Each defect is in its lowest held charge, and a group such as OH is whole unless a note says otherwise. A layer's band edges are calculated apart, in the same functional on a k-mesh, and lined up by the potential at its inner atoms. They are the bulk material's, and lack a thin layer's confinement, though a monolayer's are those of the lone sheet. A crystal's have r²SCAN's shift from spin–orbit coupling, which nothing else has, and a glass's lie in the tails of its bands. Against 10 measured activation energies of H₂'s reaction with dangling bonds and of the H's loss, with zero-point terms, HSE06 was 0.35 eV off on average (16% of their size). That missed our marks, but beat predicting no change between like cases. The others' mean misses were: HISS 0.36 eV (17%), r²SCAN 0.39 eV (18%). At the Si and Ge of a channel, its barriers counted from H₂ in the gas were on average 0.33 eV too low (21%), and its energies to free an H atom 0.48 eV too high (18%). Some of the measured barriers count from H₂ dissolved in the oxide, which could move that first error by 0.1 eV (6%) either way. Those are all in Si, SiGe, SiC or SiO₂, and no other material's, passivant's or step's energy was checked. r²SCAN's anharmonic X–H stretches were on average 2.6% from 12 measured ones, some of them on free surfaces. That failed our check, as it did no better between like cases than predicting no change. Against 10 measured levels of dangling bonds at Si and SiC under SiO₂, HSE06 was 0.58 eV off on average (28% of the gap). That failed our check, as it did no better between like cases than predicting no change. On Si its +1/0 levels were on average 0.31 eV too low (28%), and its 0/−1 levels 0.13 eV too high (12%). On SiC those of a C adatom over a second-layer C, which may not be the measured centre, were 2.01 eV too high (62%). Against 46 measured levels of main-group defects in bulk crystals, placed in the middle of such stacks' channels, HSE06 gave a value for 43, and was 0.13 eV off on average (7% of the gap). That missed our marks, but beat predicting no change between like cases. Against 24 measured levels of transition metals placed likewise, HSE06 was 0.18 eV off on average (13% of the gap). That passed our check. Against 9 measured levels in insulators, which are less surely assigned, HSE06 gave a value for 7, and was 0.54 eV off on average (8% of the insulator's calculated gap), mostly too low. That missed our marks, but beat predicting no change between like cases. Against 36 measured valence offsets at insulators, HSE06 was 0.73 eV off on average (36% of their size), mostly too low. That missed our marks, but beat predicting no change between like cases. HSE06's isotropic hyperfine couplings were a median of 22% from 9 measured ones. That missed our marks, but beat predicting no change between like cases. On SiO₂ on strained Si₀.₇₅Ge₀.₂₅(001): The disorder of so small a cell leaves a built-in field of about 0.5 V/nm in the film, in HSE06, which shifts its levels with depth. The alloy's order has two planes of pure Si and two of half Ge in turn, which a trend with depth will follow. The three planes beside interface 2 have no Ge."}, {"for": ["50%: a vacancy of O, with Si₀.₅Ge₀.₅"], "about": "Plane-wave PAW DFT, with waves that fade out about a cutoff of 510 eV and end at 561, the one k-point (¼, ¼, ¼) and 0.01 eV of Gaussian smearing. The meta-GGA r²SCAN and the screened hybrid HSE06 each relaxed all the atoms, at a fixed lattice. The learned potential PET-MAD proposed the forms. Each defect is in its lowest held charge, and a group such as OH is whole unless a note says otherwise. A layer's band edges are calculated apart, in the same functional on a k-mesh, and lined up by the potential at its inner atoms. They are the bulk material's, and lack a thin layer's confinement, though a monolayer's are those of the lone sheet. A crystal's have r²SCAN's shift from spin–orbit coupling, which nothing else has, and a glass's lie in the tails of its bands. Against 10 measured activation energies of H₂'s reaction with dangling bonds and of the H's loss, with zero-point terms, HSE06 was 0.35 eV off on average (16% of their size). That missed our marks, but beat predicting no change between like cases. The others' mean misses were: HISS 0.36 eV (17%), r²SCAN 0.39 eV (18%). At the Si and Ge of a channel, its barriers counted from H₂ in the gas were on average 0.33 eV too low (21%), and its energies to free an H atom 0.48 eV too high (18%). Some of the measured barriers count from H₂ dissolved in the oxide, which could move that first error by 0.1 eV (6%) either way. Those are all in Si, SiGe, SiC or SiO₂, and no other material's, passivant's or step's energy was checked. r²SCAN's anharmonic X–H stretches were on average 2.6% from 12 measured ones, some of them on free surfaces. That failed our check, as it did no better between like cases than predicting no change. Against 10 measured levels of dangling bonds at Si and SiC under SiO₂, HSE06 was 0.58 eV off on average (28% of the gap). That failed our check, as it did no better between like cases than predicting no change. On Si its +1/0 levels were on average 0.31 eV too low (28%), and its 0/−1 levels 0.13 eV too high (12%). On SiC those of a C adatom over a second-layer C, which may not be the measured centre, were 2.01 eV too high (62%). Against 46 measured levels of main-group defects in bulk crystals, placed in the middle of such stacks' channels, HSE06 gave a value for 43, and was 0.13 eV off on average (7% of the gap). That missed our marks, but beat predicting no change between like cases. Against 24 measured levels of transition metals placed likewise, HSE06 was 0.18 eV off on average (13% of the gap). That passed our check. Against 9 measured levels in insulators, which are less surely assigned, HSE06 gave a value for 7, and was 0.54 eV off on average (8% of the insulator's calculated gap), mostly too low. That missed our marks, but beat predicting no change between like cases. Against 36 measured valence offsets at insulators, HSE06 was 0.73 eV off on average (36% of their size), mostly too low. That missed our marks, but beat predicting no change between like cases. HSE06's isotropic hyperfine couplings were a median of 22% from 9 measured ones. That missed our marks, but beat predicting no change between like cases. For SiO₂ on strained Si₀.₅Ge₀.₅(001), the HSE06 barrier for electrons from Si₀.₅Ge₀.₅ into amorphous SiO₂, as a mean over its interfaces, is 0.70 eV (23%) under one laboratory's measurement. On SiO₂ on strained Si₀.₅Ge₀.₅(001): The disorder of so small a cell leaves a built-in field of about 0.5 V/nm in the film, in HSE06, which shifts its levels with depth."}], "members": [{"member": "25%: a vacancy of O, with Si₀.₇₅Ge₀.₂₅", "HSE06": 7.36, "HISS": 7.62, "r²SCAN": 7.67}, {"member": "50%: a vacancy of O, with Si₀.₅Ge₀.₅", "note": "With the passivant: In HSE06 these atoms have left their sites in the clean stack, by up to 1.6 Å: in charge 0, Si98. The energies and levels of such a charge include that rearrangement.", "HSE06": 7.66, "HISS": 7.98, "r²SCAN": 7.97}], "agreement": {"margin": 0.05, "all methods": {"on_each_member's_sign": {"agree": 2, "disagree": 0}, "on_each_pair's_order": {"agree": 1, "disagree": 0}}, "HISS against HSE06": {"on_each_member's_sign": {"agree": 2, "disagree": 0}, "on_each_pair's_order": {"agree": 1, "disagree": 0}, "mean_absolute_difference_as_percent_of_the_mean_size": 3.9, "mean_absolute_difference_in_changes_between_members_as_percent_of_their_mean_size": 20.0}, "r²SCAN against HSE06": {"on_each_member's_sign": {"agree": 2, "disagree": 0}, "on_each_pair's_order": {"agree": 1, "disagree": 0}, "mean_difference": 0.31, "mean_absolute_difference_as_percent_of_the_mean_size": 4.1, "mean_absolute_difference_in_changes_between_members_as_percent_of_their_mean_size": 0.0}}}, {"quantity": "the energy that passivation takes up, in eV, with atoms exchanged with their elements and the Fermi level at mid-gap in the material that each member names", "methods_and_checks": [{"for": ["25%: a vacancy of O, with Si₀.₇₅Ge₀.₂₅"], "about": "Plane-wave PAW DFT, with waves that fade out about a cutoff of 510 eV and end at 561, the one k-point (¼, ¼, ¼) and 0.01 eV of Gaussian smearing. The meta-GGA r²SCAN and the screened hybrid HSE06 each relaxed all the atoms, at a fixed lattice. The learned potential PET-MAD proposed the forms. Each defect is in its lowest held charge, and a group such as OH is whole unless a note says otherwise. A layer's band edges are calculated apart, in the same functional on a k-mesh, and lined up by the potential at its inner atoms. They are the bulk material's, and lack a thin layer's confinement, though a monolayer's are those of the lone sheet. A crystal's have r²SCAN's shift from spin–orbit coupling, which nothing else has, and a glass's lie in the tails of its bands. Against 10 measured activation energies of H₂'s reaction with dangling bonds and of the H's loss, with zero-point terms, HSE06 was 0.35 eV off on average (16% of their size). That missed our marks, but beat predicting no change between like cases. The others' mean misses were: HISS 0.36 eV (17%), r²SCAN 0.39 eV (18%). At the Si and Ge of a channel, its barriers counted from H₂ in the gas were on average 0.33 eV too low (21%), and its energies to free an H atom 0.48 eV too high (18%). Some of the measured barriers count from H₂ dissolved in the oxide, which could move that first error by 0.1 eV (6%) either way. Those are all in Si, SiGe, SiC or SiO₂, and no other material's, passivant's or step's energy was checked. r²SCAN's anharmonic X–H stretches were on average 2.6% from 12 measured ones, some of them on free surfaces. That failed our check, as it did no better between like cases than predicting no change. Against 10 measured levels of dangling bonds at Si and SiC under SiO₂, HSE06 was 0.58 eV off on average (28% of the gap). That failed our check, as it did no better between like cases than predicting no change. On Si its +1/0 levels were on average 0.31 eV too low (28%), and its 0/−1 levels 0.13 eV too high (12%). On SiC those of a C adatom over a second-layer C, which may not be the measured centre, were 2.01 eV too high (62%). Against 46 measured levels of main-group defects in bulk crystals, placed in the middle of such stacks' channels, HSE06 gave a value for 43, and was 0.13 eV off on average (7% of the gap). That missed our marks, but beat predicting no change between like cases. Against 24 measured levels of transition metals placed likewise, HSE06 was 0.18 eV off on average (13% of the gap). That passed our check. Against 9 measured levels in insulators, which are less surely assigned, HSE06 gave a value for 7, and was 0.54 eV off on average (8% of the insulator's calculated gap), mostly too low. That missed our marks, but beat predicting no change between like cases. Against 36 measured valence offsets at insulators, HSE06 was 0.73 eV off on average (36% of their size), mostly too low. That missed our marks, but beat predicting no change between like cases. HSE06's isotropic hyperfine couplings were a median of 22% from 9 measured ones. That missed our marks, but beat predicting no change between like cases. On SiO₂ on strained Si₀.₇₅Ge₀.₂₅(001): The disorder of so small a cell leaves a built-in field of about 0.5 V/nm in the film, in HSE06, which shifts its levels with depth. The alloy's order has two planes of pure Si and two of half Ge in turn, which a trend with depth will follow. The three planes beside interface 2 have no Ge."}, {"for": ["50%: a vacancy of O, with Si₀.₅Ge₀.₅"], "about": "Plane-wave PAW DFT, with waves that fade out about a cutoff of 510 eV and end at 561, the one k-point (¼, ¼, ¼) and 0.01 eV of Gaussian smearing. The meta-GGA r²SCAN and the screened hybrid HSE06 each relaxed all the atoms, at a fixed lattice. The learned potential PET-MAD proposed the forms. Each defect is in its lowest held charge, and a group such as OH is whole unless a note says otherwise. A layer's band edges are calculated apart, in the same functional on a k-mesh, and lined up by the potential at its inner atoms. They are the bulk material's, and lack a thin layer's confinement, though a monolayer's are those of the lone sheet. A crystal's have r²SCAN's shift from spin–orbit coupling, which nothing else has, and a glass's lie in the tails of its bands. Against 10 measured activation energies of H₂'s reaction with dangling bonds and of the H's loss, with zero-point terms, HSE06 was 0.35 eV off on average (16% of their size). That missed our marks, but beat predicting no change between like cases. The others' mean misses were: HISS 0.36 eV (17%), r²SCAN 0.39 eV (18%). At the Si and Ge of a channel, its barriers counted from H₂ in the gas were on average 0.33 eV too low (21%), and its energies to free an H atom 0.48 eV too high (18%). Some of the measured barriers count from H₂ dissolved in the oxide, which could move that first error by 0.1 eV (6%) either way. Those are all in Si, SiGe, SiC or SiO₂, and no other material's, passivant's or step's energy was checked. r²SCAN's anharmonic X–H stretches were on average 2.6% from 12 measured ones, some of them on free surfaces. That failed our check, as it did no better between like cases than predicting no change. Against 10 measured levels of dangling bonds at Si and SiC under SiO₂, HSE06 was 0.58 eV off on average (28% of the gap). That failed our check, as it did no better between like cases than predicting no change. On Si its +1/0 levels were on average 0.31 eV too low (28%), and its 0/−1 levels 0.13 eV too high (12%). On SiC those of a C adatom over a second-layer C, which may not be the measured centre, were 2.01 eV too high (62%). Against 46 measured levels of main-group defects in bulk crystals, placed in the middle of such stacks' channels, HSE06 gave a value for 43, and was 0.13 eV off on average (7% of the gap). That missed our marks, but beat predicting no change between like cases. Against 24 measured levels of transition metals placed likewise, HSE06 was 0.18 eV off on average (13% of the gap). That passed our check. Against 9 measured levels in insulators, which are less surely assigned, HSE06 gave a value for 7, and was 0.54 eV off on average (8% of the insulator's calculated gap), mostly too low. That missed our marks, but beat predicting no change between like cases. Against 36 measured valence offsets at insulators, HSE06 was 0.73 eV off on average (36% of their size), mostly too low. That missed our marks, but beat predicting no change between like cases. HSE06's isotropic hyperfine couplings were a median of 22% from 9 measured ones. That missed our marks, but beat predicting no change between like cases. For SiO₂ on strained Si₀.₅Ge₀.₅(001), the HSE06 barrier for electrons from Si₀.₅Ge₀.₅ into amorphous SiO₂, as a mean over its interfaces, is 0.70 eV (23%) under one laboratory's measurement. On SiO₂ on strained Si₀.₅Ge₀.₅(001): The disorder of so small a cell leaves a built-in field of about 0.5 V/nm in the film, in HSE06, which shifts its levels with depth."}], "members": [{"member": "25%: a vacancy of O, with Si₀.₇₅Ge₀.₂₅", "HSE06": -4.32, "HISS": -4.71, "r²SCAN": -4.48}, {"member": "50%: a vacancy of O, with Si₀.₅Ge₀.₅", "note": "With the passivant: In HSE06 these atoms have left their sites in the clean stack, by up to 1.6 Å: in charge 0, Si98. The energies and levels of such a charge include that rearrangement.", "HSE06": -4.62, "HISS": -5.07, "r²SCAN": -4.78}], "agreement": {"margin": 0.05, "all methods": {"on_each_member's_sign": {"agree": 2, "disagree": 0}, "on_each_pair's_order": {"agree": 1, "disagree": 0}}, "HISS against HSE06": {"on_each_member's_sign": {"agree": 2, "disagree": 0}, "on_each_pair's_order": {"agree": 1, "disagree": 0}, "mean_difference": -0.42, "mean_absolute_difference_as_percent_of_the_mean_size": 9.4, "mean_absolute_difference_in_changes_between_members_as_percent_of_their_mean_size": 20.0}, "r²SCAN against HSE06": {"on_each_member's_sign": {"agree": 2, "disagree": 0}, "on_each_pair's_order": {"agree": 1, "disagree": 0}, "mean_difference": -0.16, "mean_absolute_difference_as_percent_of_the_mean_size": 3.6, "mean_absolute_difference_in_changes_between_members_as_percent_of_their_mean_size": 0.0}}}, {"quantity": "the level +2/+1 with the passivant, in eV over the valence edge of the material that each member names", "methods_and_checks": [{"for": ["25%: a vacancy of O, with Si₀.₇₅Ge₀.₂₅"], "about": "Plane-wave PAW DFT, with waves that fade out about a cutoff of 510 eV and end at 561, the one k-point (¼, ¼, ¼) and 0.01 eV of Gaussian smearing. The meta-GGA r²SCAN and the screened hybrid HSE06 each relaxed all the atoms, at a fixed lattice. The learned potential PET-MAD proposed the forms. Each defect is in its lowest held charge, and a group such as OH is whole unless a note says otherwise. A layer's band edges are calculated apart, in the same functional on a k-mesh, and lined up by the potential at its inner atoms. They are the bulk material's, and lack a thin layer's confinement, though a monolayer's are those of the lone sheet. A crystal's have r²SCAN's shift from spin–orbit coupling, which nothing else has, and a glass's lie in the tails of its bands. Against 10 measured activation energies of H₂'s reaction with dangling bonds and of the H's loss, with zero-point terms, HSE06 was 0.35 eV off on average (16% of their size). That missed our marks, but beat predicting no change between like cases. The others' mean misses were: HISS 0.36 eV (17%), r²SCAN 0.39 eV (18%). At the Si and Ge of a channel, its barriers counted from H₂ in the gas were on average 0.33 eV too low (21%), and its energies to free an H atom 0.48 eV too high (18%). Some of the measured barriers count from H₂ dissolved in the oxide, which could move that first error by 0.1 eV (6%) either way. Those are all in Si, SiGe, SiC or SiO₂, and no other material's, passivant's or step's energy was checked. r²SCAN's anharmonic X–H stretches were on average 2.6% from 12 measured ones, some of them on free surfaces. That failed our check, as it did no better between like cases than predicting no change. Against 10 measured levels of dangling bonds at Si and SiC under SiO₂, HSE06 was 0.58 eV off on average (28% of the gap). That failed our check, as it did no better between like cases than predicting no change. On Si its +1/0 levels were on average 0.31 eV too low (28%), and its 0/−1 levels 0.13 eV too high (12%). On SiC those of a C adatom over a second-layer C, which may not be the measured centre, were 2.01 eV too high (62%). Against 46 measured levels of main-group defects in bulk crystals, placed in the middle of such stacks' channels, HSE06 gave a value for 43, and was 0.13 eV off on average (7% of the gap). That missed our marks, but beat predicting no change between like cases. Against 24 measured levels of transition metals placed likewise, HSE06 was 0.18 eV off on average (13% of the gap). That passed our check. Against 9 measured levels in insulators, which are less surely assigned, HSE06 gave a value for 7, and was 0.54 eV off on average (8% of the insulator's calculated gap), mostly too low. That missed our marks, but beat predicting no change between like cases. Against 36 measured valence offsets at insulators, HSE06 was 0.73 eV off on average (36% of their size), mostly too low. That missed our marks, but beat predicting no change between like cases. HSE06's isotropic hyperfine couplings were a median of 22% from 9 measured ones. That missed our marks, but beat predicting no change between like cases. On SiO₂ on strained Si₀.₇₅Ge₀.₂₅(001): The disorder of so small a cell leaves a built-in field of about 0.5 V/nm in the film, in HSE06, which shifts its levels with depth. The alloy's order has two planes of pure Si and two of half Ge in turn, which a trend with depth will follow. The three planes beside interface 2 have no Ge."}, {"for": ["50%: a vacancy of O, with Si₀.₅Ge₀.₅"], "about": "Plane-wave PAW DFT, with waves that fade out about a cutoff of 510 eV and end at 561, the one k-point (¼, ¼, ¼) and 0.01 eV of Gaussian smearing. The meta-GGA r²SCAN and the screened hybrid HSE06 each relaxed all the atoms, at a fixed lattice. The learned potential PET-MAD proposed the forms. Each defect is in its lowest held charge, and a group such as OH is whole unless a note says otherwise. A layer's band edges are calculated apart, in the same functional on a k-mesh, and lined up by the potential at its inner atoms. They are the bulk material's, and lack a thin layer's confinement, though a monolayer's are those of the lone sheet. A crystal's have r²SCAN's shift from spin–orbit coupling, which nothing else has, and a glass's lie in the tails of its bands. Against 10 measured activation energies of H₂'s reaction with dangling bonds and of the H's loss, with zero-point terms, HSE06 was 0.35 eV off on average (16% of their size). That missed our marks, but beat predicting no change between like cases. The others' mean misses were: HISS 0.36 eV (17%), r²SCAN 0.39 eV (18%). At the Si and Ge of a channel, its barriers counted from H₂ in the gas were on average 0.33 eV too low (21%), and its energies to free an H atom 0.48 eV too high (18%). Some of the measured barriers count from H₂ dissolved in the oxide, which could move that first error by 0.1 eV (6%) either way. Those are all in Si, SiGe, SiC or SiO₂, and no other material's, passivant's or step's energy was checked. r²SCAN's anharmonic X–H stretches were on average 2.6% from 12 measured ones, some of them on free surfaces. That failed our check, as it did no better between like cases than predicting no change. Against 10 measured levels of dangling bonds at Si and SiC under SiO₂, HSE06 was 0.58 eV off on average (28% of the gap). That failed our check, as it did no better between like cases than predicting no change. On Si its +1/0 levels were on average 0.31 eV too low (28%), and its 0/−1 levels 0.13 eV too high (12%). On SiC those of a C adatom over a second-layer C, which may not be the measured centre, were 2.01 eV too high (62%). Against 46 measured levels of main-group defects in bulk crystals, placed in the middle of such stacks' channels, HSE06 gave a value for 43, and was 0.13 eV off on average (7% of the gap). That missed our marks, but beat predicting no change between like cases. Against 24 measured levels of transition metals placed likewise, HSE06 was 0.18 eV off on average (13% of the gap). That passed our check. Against 9 measured levels in insulators, which are less surely assigned, HSE06 gave a value for 7, and was 0.54 eV off on average (8% of the insulator's calculated gap), mostly too low. That missed our marks, but beat predicting no change between like cases. Against 36 measured valence offsets at insulators, HSE06 was 0.73 eV off on average (36% of their size), mostly too low. That missed our marks, but beat predicting no change between like cases. HSE06's isotropic hyperfine couplings were a median of 22% from 9 measured ones. That missed our marks, but beat predicting no change between like cases. For SiO₂ on strained Si₀.₅Ge₀.₅(001), the HSE06 barrier for electrons from Si₀.₅Ge₀.₅ into amorphous SiO₂, as a mean over its interfaces, is 0.70 eV (23%) under one laboratory's measurement. On SiO₂ on strained Si₀.₅Ge₀.₅(001): The disorder of so small a cell leaves a built-in field of about 0.5 V/nm in the film, in HSE06, which shifts its levels with depth."}], "members": [{"member": "25%: a vacancy of O, with Si₀.₇₅Ge₀.₂₅", "note": "In HSE06 these two charges are never the lowest together."}, {"member": "50%: a vacancy of O, with Si₀.₅Ge₀.₅", "note": "In HSE06 these two charges are never the lowest together. With the passivant: In HSE06 these atoms have left their sites in the clean stack, by up to 1.6 Å: in charge 0, Si98. The energies and levels of such a charge include that rearrangement.", "HSE06": -0.05, "HISS": 0.07, "TASK": -0.43, "r²SCAN": -0.27}]}, {"quantity": "the level +2/0 with the passivant, in eV over the valence edge of the material that each member names", "methods_and_checks": [{"for": ["25%: a vacancy of O, with Si₀.₇₅Ge₀.₂₅"], "about": "Plane-wave PAW DFT, with waves that fade out about a cutoff of 510 eV and end at 561, the one k-point (¼, ¼, ¼) and 0.01 eV of Gaussian smearing. The meta-GGA r²SCAN and the screened hybrid HSE06 each relaxed all the atoms, at a fixed lattice. The learned potential PET-MAD proposed the forms. Each defect is in its lowest held charge, and a group such as OH is whole unless a note says otherwise. A layer's band edges are calculated apart, in the same functional on a k-mesh, and lined up by the potential at its inner atoms. They are the bulk material's, and lack a thin layer's confinement, though a monolayer's are those of the lone sheet. A crystal's have r²SCAN's shift from spin–orbit coupling, which nothing else has, and a glass's lie in the tails of its bands. Against 10 measured activation energies of H₂'s reaction with dangling bonds and of the H's loss, with zero-point terms, HSE06 was 0.35 eV off on average (16% of their size). That missed our marks, but beat predicting no change between like cases. The others' mean misses were: HISS 0.36 eV (17%), r²SCAN 0.39 eV (18%). At the Si and Ge of a channel, its barriers counted from H₂ in the gas were on average 0.33 eV too low (21%), and its energies to free an H atom 0.48 eV too high (18%). Some of the measured barriers count from H₂ dissolved in the oxide, which could move that first error by 0.1 eV (6%) either way. Those are all in Si, SiGe, SiC or SiO₂, and no other material's, passivant's or step's energy was checked. r²SCAN's anharmonic X–H stretches were on average 2.6% from 12 measured ones, some of them on free surfaces. That failed our check, as it did no better between like cases than predicting no change. Against 10 measured levels of dangling bonds at Si and SiC under SiO₂, HSE06 was 0.58 eV off on average (28% of the gap). That failed our check, as it did no better between like cases than predicting no change. On Si its +1/0 levels were on average 0.31 eV too low (28%), and its 0/−1 levels 0.13 eV too high (12%). On SiC those of a C adatom over a second-layer C, which may not be the measured centre, were 2.01 eV too high (62%). Against 46 measured levels of main-group defects in bulk crystals, placed in the middle of such stacks' channels, HSE06 gave a value for 43, and was 0.13 eV off on average (7% of the gap). That missed our marks, but beat predicting no change between like cases. Against 24 measured levels of transition metals placed likewise, HSE06 was 0.18 eV off on average (13% of the gap). That passed our check. Against 9 measured levels in insulators, which are less surely assigned, HSE06 gave a value for 7, and was 0.54 eV off on average (8% of the insulator's calculated gap), mostly too low. That missed our marks, but beat predicting no change between like cases. Against 36 measured valence offsets at insulators, HSE06 was 0.73 eV off on average (36% of their size), mostly too low. That missed our marks, but beat predicting no change between like cases. HSE06's isotropic hyperfine couplings were a median of 22% from 9 measured ones. That missed our marks, but beat predicting no change between like cases. On SiO₂ on strained Si₀.₇₅Ge₀.₂₅(001): The disorder of so small a cell leaves a built-in field of about 0.5 V/nm in the film, in HSE06, which shifts its levels with depth. The alloy's order has two planes of pure Si and two of half Ge in turn, which a trend with depth will follow. The three planes beside interface 2 have no Ge."}, {"for": ["50%: a vacancy of O, with Si₀.₅Ge₀.₅"], "about": "Plane-wave PAW DFT, with waves that fade out about a cutoff of 510 eV and end at 561, the one k-point (¼, ¼, ¼) and 0.01 eV of Gaussian smearing. The meta-GGA r²SCAN and the screened hybrid HSE06 each relaxed all the atoms, at a fixed lattice. The learned potential PET-MAD proposed the forms. Each defect is in its lowest held charge, and a group such as OH is whole unless a note says otherwise. A layer's band edges are calculated apart, in the same functional on a k-mesh, and lined up by the potential at its inner atoms. They are the bulk material's, and lack a thin layer's confinement, though a monolayer's are those of the lone sheet. A crystal's have r²SCAN's shift from spin–orbit coupling, which nothing else has, and a glass's lie in the tails of its bands. Against 10 measured activation energies of H₂'s reaction with dangling bonds and of the H's loss, with zero-point terms, HSE06 was 0.35 eV off on average (16% of their size). That missed our marks, but beat predicting no change between like cases. The others' mean misses were: HISS 0.36 eV (17%), r²SCAN 0.39 eV (18%). At the Si and Ge of a channel, its barriers counted from H₂ in the gas were on average 0.33 eV too low (21%), and its energies to free an H atom 0.48 eV too high (18%). Some of the measured barriers count from H₂ dissolved in the oxide, which could move that first error by 0.1 eV (6%) either way. Those are all in Si, SiGe, SiC or SiO₂, and no other material's, passivant's or step's energy was checked. r²SCAN's anharmonic X–H stretches were on average 2.6% from 12 measured ones, some of them on free surfaces. That failed our check, as it did no better between like cases than predicting no change. Against 10 measured levels of dangling bonds at Si and SiC under SiO₂, HSE06 was 0.58 eV off on average (28% of the gap). That failed our check, as it did no better between like cases than predicting no change. On Si its +1/0 levels were on average 0.31 eV too low (28%), and its 0/−1 levels 0.13 eV too high (12%). On SiC those of a C adatom over a second-layer C, which may not be the measured centre, were 2.01 eV too high (62%). Against 46 measured levels of main-group defects in bulk crystals, placed in the middle of such stacks' channels, HSE06 gave a value for 43, and was 0.13 eV off on average (7% of the gap). That missed our marks, but beat predicting no change between like cases. Against 24 measured levels of transition metals placed likewise, HSE06 was 0.18 eV off on average (13% of the gap). That passed our check. Against 9 measured levels in insulators, which are less surely assigned, HSE06 gave a value for 7, and was 0.54 eV off on average (8% of the insulator's calculated gap), mostly too low. That missed our marks, but beat predicting no change between like cases. Against 36 measured valence offsets at insulators, HSE06 was 0.73 eV off on average (36% of their size), mostly too low. That missed our marks, but beat predicting no change between like cases. HSE06's isotropic hyperfine couplings were a median of 22% from 9 measured ones. That missed our marks, but beat predicting no change between like cases. For SiO₂ on strained Si₀.₅Ge₀.₅(001), the HSE06 barrier for electrons from Si₀.₅Ge₀.₅ into amorphous SiO₂, as a mean over its interfaces, is 0.70 eV (23%) under one laboratory's measurement. On SiO₂ on strained Si₀.₅Ge₀.₅(001): The disorder of so small a cell leaves a built-in field of about 0.5 V/nm in the film, in HSE06, which shifts its levels with depth."}], "members": [{"member": "25%: a vacancy of O, with Si₀.₇₅Ge₀.₂₅", "HSE06": -0.68, "HISS": -0.56, "TASK": -1.05, "r²SCAN": -0.89}, {"member": "50%: a vacancy of O, with Si₀.₅Ge₀.₅", "note": "With the passivant: In HSE06 these atoms have left their sites in the clean stack, by up to 1.6 Å: in charge 0, Si98. The energies and levels of such a charge include that rearrangement.", "HSE06": -1.3, "HISS": -1.26, "TASK": -1.89, "r²SCAN": -1.55}], "agreement": {"margin": 0.05, "HISS against HSE06": {"on_each_member's_sign": {"agree": 2, "disagree": 0}, "on_each_pair's_order": {"agree": 1, "disagree": 0}, "mean_difference": 0.08, "mean_absolute_difference_as_percent_of_the_mean_size": 8.1, "mean_absolute_difference_in_changes_between_members_as_percent_of_their_mean_size": 12.9}, "TASK against HSE06": {"on_each_member's_sign": {"agree": 2, "disagree": 0}, "on_each_pair's_order": {"agree": 1, "disagree": 0}, "mean_difference": -0.48, "mean_absolute_difference_as_percent_of_the_mean_size": 48.5, "mean_absolute_difference_in_changes_between_members_as_percent_of_their_mean_size": 35.5}, "r²SCAN against HSE06": {"on_each_member's_sign": {"agree": 2, "disagree": 0}, "on_each_pair's_order": {"agree": 1, "disagree": 0}, "mean_difference": -0.23, "mean_absolute_difference_as_percent_of_the_mean_size": 23.2, "mean_absolute_difference_in_changes_between_members_as_percent_of_their_mean_size": 6.5}}}, {"quantity": "the level +1/0 with the passivant, in eV over the valence edge of the material that each member names", "methods_and_checks": [{"for": ["25%: a vacancy of O, with Si₀.₇₅Ge₀.₂₅"], "about": "Plane-wave PAW DFT, with waves that fade out about a cutoff of 510 eV and end at 561, the one k-point (¼, ¼, ¼) and 0.01 eV of Gaussian smearing. The meta-GGA r²SCAN and the screened hybrid HSE06 each relaxed all the atoms, at a fixed lattice. The learned potential PET-MAD proposed the forms. Each defect is in its lowest held charge, and a group such as OH is whole unless a note says otherwise. A layer's band edges are calculated apart, in the same functional on a k-mesh, and lined up by the potential at its inner atoms. They are the bulk material's, and lack a thin layer's confinement, though a monolayer's are those of the lone sheet. A crystal's have r²SCAN's shift from spin–orbit coupling, which nothing else has, and a glass's lie in the tails of its bands. Against 10 measured activation energies of H₂'s reaction with dangling bonds and of the H's loss, with zero-point terms, HSE06 was 0.35 eV off on average (16% of their size). That missed our marks, but beat predicting no change between like cases. The others' mean misses were: HISS 0.36 eV (17%), r²SCAN 0.39 eV (18%). At the Si and Ge of a channel, its barriers counted from H₂ in the gas were on average 0.33 eV too low (21%), and its energies to free an H atom 0.48 eV too high (18%). Some of the measured barriers count from H₂ dissolved in the oxide, which could move that first error by 0.1 eV (6%) either way. Those are all in Si, SiGe, SiC or SiO₂, and no other material's, passivant's or step's energy was checked. r²SCAN's anharmonic X–H stretches were on average 2.6% from 12 measured ones, some of them on free surfaces. That failed our check, as it did no better between like cases than predicting no change. Against 10 measured levels of dangling bonds at Si and SiC under SiO₂, HSE06 was 0.58 eV off on average (28% of the gap). That failed our check, as it did no better between like cases than predicting no change. On Si its +1/0 levels were on average 0.31 eV too low (28%), and its 0/−1 levels 0.13 eV too high (12%). On SiC those of a C adatom over a second-layer C, which may not be the measured centre, were 2.01 eV too high (62%). Against 46 measured levels of main-group defects in bulk crystals, placed in the middle of such stacks' channels, HSE06 gave a value for 43, and was 0.13 eV off on average (7% of the gap). That missed our marks, but beat predicting no change between like cases. Against 24 measured levels of transition metals placed likewise, HSE06 was 0.18 eV off on average (13% of the gap). That passed our check. Against 9 measured levels in insulators, which are less surely assigned, HSE06 gave a value for 7, and was 0.54 eV off on average (8% of the insulator's calculated gap), mostly too low. That missed our marks, but beat predicting no change between like cases. Against 36 measured valence offsets at insulators, HSE06 was 0.73 eV off on average (36% of their size), mostly too low. That missed our marks, but beat predicting no change between like cases. HSE06's isotropic hyperfine couplings were a median of 22% from 9 measured ones. That missed our marks, but beat predicting no change between like cases. On SiO₂ on strained Si₀.₇₅Ge₀.₂₅(001): The disorder of so small a cell leaves a built-in field of about 0.5 V/nm in the film, in HSE06, which shifts its levels with depth. The alloy's order has two planes of pure Si and two of half Ge in turn, which a trend with depth will follow. The three planes beside interface 2 have no Ge."}, {"for": ["50%: a vacancy of O, with Si₀.₅Ge₀.₅"], "about": "Plane-wave PAW DFT, with waves that fade out about a cutoff of 510 eV and end at 561, the one k-point (¼, ¼, ¼) and 0.01 eV of Gaussian smearing. The meta-GGA r²SCAN and the screened hybrid HSE06 each relaxed all the atoms, at a fixed lattice. The learned potential PET-MAD proposed the forms. Each defect is in its lowest held charge, and a group such as OH is whole unless a note says otherwise. A layer's band edges are calculated apart, in the same functional on a k-mesh, and lined up by the potential at its inner atoms. They are the bulk material's, and lack a thin layer's confinement, though a monolayer's are those of the lone sheet. A crystal's have r²SCAN's shift from spin–orbit coupling, which nothing else has, and a glass's lie in the tails of its bands. Against 10 measured activation energies of H₂'s reaction with dangling bonds and of the H's loss, with zero-point terms, HSE06 was 0.35 eV off on average (16% of their size). That missed our marks, but beat predicting no change between like cases. The others' mean misses were: HISS 0.36 eV (17%), r²SCAN 0.39 eV (18%). At the Si and Ge of a channel, its barriers counted from H₂ in the gas were on average 0.33 eV too low (21%), and its energies to free an H atom 0.48 eV too high (18%). Some of the measured barriers count from H₂ dissolved in the oxide, which could move that first error by 0.1 eV (6%) either way. Those are all in Si, SiGe, SiC or SiO₂, and no other material's, passivant's or step's energy was checked. r²SCAN's anharmonic X–H stretches were on average 2.6% from 12 measured ones, some of them on free surfaces. That failed our check, as it did no better between like cases than predicting no change. Against 10 measured levels of dangling bonds at Si and SiC under SiO₂, HSE06 was 0.58 eV off on average (28% of the gap). That failed our check, as it did no better between like cases than predicting no change. On Si its +1/0 levels were on average 0.31 eV too low (28%), and its 0/−1 levels 0.13 eV too high (12%). On SiC those of a C adatom over a second-layer C, which may not be the measured centre, were 2.01 eV too high (62%). Against 46 measured levels of main-group defects in bulk crystals, placed in the middle of such stacks' channels, HSE06 gave a value for 43, and was 0.13 eV off on average (7% of the gap). That missed our marks, but beat predicting no change between like cases. Against 24 measured levels of transition metals placed likewise, HSE06 was 0.18 eV off on average (13% of the gap). That passed our check. Against 9 measured levels in insulators, which are less surely assigned, HSE06 gave a value for 7, and was 0.54 eV off on average (8% of the insulator's calculated gap), mostly too low. That missed our marks, but beat predicting no change between like cases. Against 36 measured valence offsets at insulators, HSE06 was 0.73 eV off on average (36% of their size), mostly too low. That missed our marks, but beat predicting no change between like cases. HSE06's isotropic hyperfine couplings were a median of 22% from 9 measured ones. That missed our marks, but beat predicting no change between like cases. For SiO₂ on strained Si₀.₅Ge₀.₅(001), the HSE06 barrier for electrons from Si₀.₅Ge₀.₅ into amorphous SiO₂, as a mean over its interfaces, is 0.70 eV (23%) under one laboratory's measurement. On SiO₂ on strained Si₀.₅Ge₀.₅(001): The disorder of so small a cell leaves a built-in field of about 0.5 V/nm in the film, in HSE06, which shifts its levels with depth."}], "members": [{"member": "25%: a vacancy of O, with Si₀.₇₅Ge₀.₂₅", "note": "In HSE06 these two charges are never the lowest together.", "HSE06": -1.87, "HISS": -1.77, "TASK": -2.43, "r²SCAN": -2.06}, {"member": "50%: a vacancy of O, with Si₀.₅Ge₀.₅", "note": "In HSE06 these two charges are never the lowest together. With the passivant: In HSE06 these atoms have left their sites in the clean stack, by up to 1.6 Å: in charge 0, Si98. The energies and levels of such a charge include that rearrangement.", "HSE06": -2.55, "HISS": -2.59, "TASK": -3.34, "r²SCAN": -2.82}], "agreement": {"margin": 0.05, "HISS against HSE06": {"on_each_member's_sign": {"agree": 2, "disagree": 0}, "on_each_pair's_order": {"agree": 1, "disagree": 0}, "mean_difference": 0.03, "mean_absolute_difference_as_percent_of_the_mean_size": 3.2, "mean_absolute_difference_in_changes_between_members_as_percent_of_their_mean_size": 20.6}, "TASK against HSE06": {"on_each_member's_sign": {"agree": 2, "disagree": 0}, "on_each_pair's_order": {"agree": 1, "disagree": 0}, "mean_difference": -0.675, "mean_absolute_difference_as_percent_of_the_mean_size": 30.5, "mean_absolute_difference_in_changes_between_members_as_percent_of_their_mean_size": 33.8}, "r²SCAN against HSE06": {"on_each_member's_sign": {"agree": 2, "disagree": 0}, "on_each_pair's_order": {"agree": 1, "disagree": 0}, "mean_difference": -0.23, "mean_absolute_difference_as_percent_of_the_mean_size": 10.4, "mean_absolute_difference_in_changes_between_members_as_percent_of_their_mean_size": 11.8}}}]}